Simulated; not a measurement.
{"formula": "ZnSnVF6", "space_group": "P-31c", "property": "band gap and magnetic moments under pressure", "method": {"name": "r²SCAN+U (U = 1 eV on V), from cells of slightly less and more volume with the shape and atoms relaxed, at 0 K", "program": "dft", "known_error": "In our tests of r²SCAN on nine mostly stiff crystals without moments, the gap's dE/d ln V was on average 1.0 eV from the measured one and its dE/dP 7 meV per GPa, though a soft crystal's error per GPa can be many times that, and those tests say nothing of a magnet's slopes."}, "notes": ["The slopes leave out spin–orbit coupling, which can change them.", "The remaining notes are on the crystal's structure and ground state.", "In our tests on five chlorides and bromides, the gap in r²SCAN with a U was up to 1.5 eV too narrow. We have tested no fluoride, whose gap may be several eV too narrow.", "r²SCAN+U can choose the wrong magnetic order, or give one to a crystal that really has none."], "caution": "Some of these results are doubtful; see the notes after them.", "structure": {"cell": {"a": 5.416, "c": 10.153}, "sites": [["Zn", "2c", "1/3", "2/3", 0.25], ["Sn", "2b", 0, 0, 0], ["V", "2d", "2/3", "1/3", 0.25], ["F", "12i", 0.0072, 0.362, 0.1414]], "relaxed_in": "r²SCAN+U (U = 1 eV on V)", "starting_structure": "a calculated one from the Alexandria database"}, "values": {"gap_slope_with_pressure_meV_per_GPa": null, "gap_slope_with_log_volume_eV": null, "least_direct_gap_slope_with_log_volume_eV": -0.58, "log_moment_slope_with_log_volume": 0.01, "hydrostatic_bulk_modulus_GPa": 70.9}, "ground_state": {"method": "r²SCAN+U", "program": "dft", "energy_above_hull_meV_per_atom": 76, "band_gap_eV": 1.76, "band_gap_with_spin_orbit_eV": 1.73, "magnetic_order": "ferromagnetic", "kind_of_order_is_decided_in_this_method": false}, "notes_on_the_results": {"notes": ["With 2% less and more volume (steps of 0.02 in ln V), and the shape and atoms relaxed, in the same magnetic order, the pressure changes by +1.46 and −1.38 GPa, which is a bulk modulus of 70.9 GPa. Each 1% of volume changes a by 0.13% and c by 0.74%.", "The r²SCAN+U gap changes by −3 meV when squeezed and by −6 meV when stretched. Those make no single slope. The squeezed side alone gives a dE/d ln V of 0.15 eV and the stretched side −0.28, and neither counts as a result.", "The least direct gap changes by +8 meV when squeezed and by −15 meV when stretched, so its dE/d ln V is −0.58 eV and its dE/dP is 8.1 meV per GPa. The two sides differ, so that slope is rough.", "The integral of the spin density's size, which is 0.34 μB per atom, changes by −0.02% when squeezed and by +0.02% when stretched, so d ln m/d ln V is 0.01. The net moment doesn't change.", "A slope of under 1 eV in the volume is within the method's error, so even its sign is unsure.", "The remaining notes are on the crystal's structure and ground state.", "The magnetic order is undecided, since the lowest states are too close to rank with confidence.", "The gap depends on the order: in r²SCAN+U and on the same k-points, another state, with opposed spins and no net moment, has a gap that is 0.11 eV wider."]}, "run_times": {"this_property": ["r²SCAN+U relaxation in a fixed cell, 7 runs (18 atoms, 196 k-points, spin-polarised): from 15 s (1 step) to 23 s (4 steps) on 16 vCPUs (AMD EPYC), summing to 2.1 min.", "r²SCAN+U single point with band energies, 3 runs (18 atoms, 196 k-points, bands at 33 k-points, spin-polarised): 16 to 18 s each on 16 vCPUs (AMD EPYC), summing to 51 s.", "Together these used 47 vCPU-minutes."]}}